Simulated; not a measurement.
{"formula": "K3Sm2ErO6", "space_group": "C2/m", "property": "refractive index and optical absorption", "method": {"name": "r²SCAN by independent particles, moved to HSE06's gap, without excitons, local fields, phonons or spin–orbit coupling", "program": "our DFT code", "known_error": "We have no test with 4f electrons held in the core, and in our tests on 54 other crystals with direct gaps over 1.2 eV, it missed the refractive index measured below the gap by 3% on average."}, "notes": ["The 4f electrons of Sm and Er are held in the core, so every transition from or to them is missing, and the real crystal can absorb light below these onsets.", "Coordinates of k are in the reciprocal axes of the conventional cell.", "The remaining notes are on the crystal's structure and ground state.", "Sm and Er are calculated as trivalent, with their 4f electrons held in the core, so those moments and levels are left out. Their PAW files are pslibrary's, regenerated with an added f projector that was set by agreement with VASP.", "Sm's empty 4f level may really lie below the conduction band, and narrow the gap.", "The gap in r²SCAN is usually too narrow, unless a real 4f level lies inside it."], "values": {"refractive_index_at_long_wavelengths": 1.82, "electronic_permittivity": 3.3, "refractive_index_at_589_nm": 1.85, "refractive_index_at_589_nm_by_polarisation": {"perpendicular to the ab plane": 1.79, "along a": 1.88, "along b": 1.88}, "birefringence_at_long_wavelengths": 0.08, "birefringence_at_589_nm": 0.087, "abbe_number": 40, "onset_of_direct_absorption_at_1_per_μm_eV": 5.51, "onset_above_band_gap_eV": 0.14, "onset_of_direct_absorption_at_10_per_μm_eV": 5.69, "direct_absorption_at_589_nm_per_μm": 0, "efficiency_of_an_ideal_solar_cell_0.5_μm_thick_by_direct_absorption_percent": 0.0}, "structure": {"cell": {"a": 6.078, "b": 10.528, "c": 6.533, "beta": 108.03}, "sites": [["K", "2a", 0, 0, 0], ["K", "4g", 0, 0.335, 0], ["Sm", "4h", 0, 0.1667, 0.5], ["Er", "2d", 0, 0.5, 0.5], ["O", "4i", 0.2391, 0, 0.6882], ["O", "8j", 0.2244, 0.3382, 0.6885]], "relaxed_in": "r²SCAN", "starting_structure": "a calculated one from the Alexandria database"}, "ground_state": {"method": "r²SCAN", "program": "our DFT code", "energy_above_hull_meV_per_atom": 5, "magnetic_order_without_4f_moments": "none"}, "notes_on_the_results": {"notes": ["Every transition is moved up by 1.04 eV, which makes the least direct gap 5.47 eV, as in HSE06. The band gap in HSE06 is 5.36 eV, and without phonons nothing is absorbed between the two.", "The transition across r²SCAN's least direct gap, at the zone-boundary point k = (0.5, 0.5, −0.5), is forbidden or nearly so: its Kane energy 2|p|²/m is under 0.01 eV. The first transition at that point whose mean Kane energy is 1 eV or more lies 0.09 eV higher.", "The polarisations' onsets lie close together: their spread, from where one reaches 1 per μm to where all do, is 0.02 eV.", "Up to 12 eV, the mean ε₂, smoothed by 0.1 eV, has peaks of 2.9 at 6.8 eV, 3.3 at 8.2 eV and 4.2 at 10.7 eV.", "The onsets share the error of HSE06's gap. In our tests on crystals other than halides to which it gave 4 to 6 eV, HSE06 missed 14 measured band gaps by 0.4 eV on average, nearly always too narrow, and 28 edges of absorption by as much, either way."]}, "run_times": {"this_property": ["Our DFT code, HSE06 single point with band energies (12 atoms, 3×3×3 k-mesh, bands at 7 k-points): 1.8 min on 16 vCPUs (Intel Xeon).", "Our DFT code, r²SCAN single point with independent-particle optics (12 atoms, 100 k-points, 104 bands, k·p interpolation between the k-points): 86 s on 4 vCPUs (Intel Xeon).", "Our DFT code, r²SCAN single point with independent-particle optics (12 atoms, 100 k-points, 1 k-point for the optics, 38 empty bands): 23 s on 4 vCPUs (Intel Xeon).", "Together these used 36 vCPU-minutes."]}}